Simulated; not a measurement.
{"material": "amorphous Zr₀.₇Nb₀.₃O₂.₁₅ on 4H-SiC", "family": "amorphous insulators on GaN and silicon carbide", "design": {"channel": "4H-SiC", "host": "Zr", "guest": "Nb", "share": 0.3, "nitrogen": 0}, "what": "one periodic stack of amorphous Zr₀.₇Nb₀.₃O₂.₁₅ and 4H-SiC(0001), with two interfaces", "formula": "Nb8Zr19C120H24O70Si120", "method": "Quenched from the melt with the learned potential PET-MAD, and partly relaxed in r²SCAN with the channel's inner planes held. The barriers use this stack's line-up, HSE06 edges for the channel, and dielectric-dependent PBE0 edges for the vibrating glass. The channel is two mirrored halves, whose backs are capped with hydrogen and face each other across a gap.", "check_against_measurements": {"summary": "Barriers for holes were compared with 18 photoemission values from three groups, mostly of simple oxides on GaN. A change of insulator within one group's values was 0.63 eV off, against 1.03 eV for predicting no change, but among the metal oxides alone it was hardly better than predicting no change. Barriers for electrons failed the same check (1.6 eV off, no better than no change), and oxynitrides, the interface's own dipole and the other properties are unchecked.", "properties": {"barrier for holes": {"bar": "missed, with an error in a change of 0.63 eV, where 0.5 was allowed and predicting no change gives 1.03", "least_change_taken_as_resolved": "0.65 eV"}}, "failed": {"barrier for electrons": "an error in a change of 1.63 eV, against a bar of 0.50 and 1.60 for predicting no change"}}, "known_limit": "Against 12 measured cases on GaN and SiC, ten of this method's conduction edges were within about 0.8 eV, as often high as low. MgO's was about 3 eV too low, and that of an oxide of Al and Ti 1.5 eV too high. So a change in the barrier for electrons between insulators was no better than predicting none.", "caveats": ["By our own rule, a cell is partly crystallised if its cations' strongest Bragg peak is over half a perfect crystal's. Glassy ones have 0.15 to 0.4 of it, and some lie between.", "The hybrid's gaps of these glasses can miss those of real films by about 2 eV either way. Silica's is 9.9 eV against a measured 8.9 (Afanas'ev and Stesmans, 2000), and MgO's barriers on GaN are 2.3 eV for holes and 0.1 for electrons, against a measured 1.2 and 2.8 (Supardan and colleagues, 2019)."], "quench_ps": 13.8, "partly_crystallised": false, "strongest_bragg_peak_of_the_cations": 0.456, "barriers_ev": {"electrons": 0.31, "holes": 1.607}, "r2scan_gap_at_one_k_point_ev": 2.347, "largest_force_left_ev_angstrom": 0.118, "structure_from_learned_potential": {"lattice_angstrom": [[9.228, 5.328, 0.0], [-9.228, 5.328, 0.0], [0.0, 0.0, 43.752]], "sites_fractional": [["Si", 0.0045, 0.5057, 0.6249], ["Si", 0.1678, 0.8406, 0.6284], ["Si", 0.9953, 0.9981, 0.6252], ["Si", 0.1682, 0.3396, 0.6266], ["Si", 0.3338, 0.6728, 0.6251], ["Si", 0.3344, 0.1745, 0.6275], ["Si", 0.5047, 0.5066, 0.6264], ["Si", 0.6644, 0.8358, 0.6273], ["Si", 0.4995, 0.0059, 0.6275], ["Si", 0.6726, 0.3384, 0.6263], ["Si", 0.8363, 0.666, 0.6257], ["Si", 0.839, 0.1696, 0.6277], ["C", 0.168, 0.6742, 0.6119], ["C", 0.3327, 0.0062, 0.6131], ["C", 0.1651, 0.1697, 0.613], ["C", 0.3356, 0.5043, 0.6123], ["C", 0.5001, 0.8386, 0.6122], ["C", 0.5033, 0.3377, 0.6128], ["C", 0.6701, 0.6708, 0.6125], ["C", 0.8313, 0.001, 0.6119], ["C", 0.6701, 0.1695, 0.6134], ["C", 0.8367, 0.5017, 0.6109], ["C", 0.0013, 0.8352, 0.612], ["C", 0.0027, 0.3377, 0.6119], ["Si", 0.1668, 0.6685, 0.5688], ["Si", 0.3328, 0.0009, 0.5695], ["Si", 0.1664, 0.1672, 0.5692], ["Si", 0.3336, 0.5006, 0.5689], ["Si", 0.5001, 0.8345, 0.569], ["Si", 0.5006, 0.3338, 0.5691], ["Si", 0.6672, 0.6675, 0.5691], ["Si", 0.8325, 1.0, 0.5689], ["Si", 0.6673, 0.1669, 0.5695], ["Si", 0.8338, 0.5, 0.5683], ["Si", 0.0005, 0.8335, 0.5689], ["Si", 0.0003, 0.3338, 0.5688], ["C", 0.1667, 0.5, 0.5545], ["C", 0.3333, 0.8333, 0.5545], ["C", 0.1667, 1.0, 0.5545], ["C", 0.3333, 0.3333, 0.5545], ["C", 0.5, 0.6667, 0.5545], ["C", 0.5, 0.1667, 0.5545], ["C", 0.6667, 0.5, 0.5545], ["C", 0.8333, 0.8333, 0.5545], ["C", 0.6667, 1.0, 0.5545], ["C", 0.8333, 0.3333, 0.5545], ["C", 0.0, 0.6667, 0.5545], ["C", 0.0, 0.1667, 0.5545], ["Si", 0.1667, 0.5, 0.5113], ["Si", 0.3333, 0.8333, 0.5113], ["Si", 0.1667, 1.0, 0.5113], ["Si", 0.3333, 0.3333, 0.5113], ["Si", 0.5, 0.6667, 0.5113], ["Si", 0.5, 0.1667, 0.5113], ["Si", 0.6667, 0.5, 0.5113], ["Si", 0.8333, 0.8333, 0.5113], ["Si", 0.6667, 1.0, 0.5113], ["Si", 0.8333, 0.3333, 0.5113], ["Si", 0.0, 0.6667, 0.5113], ["Si", 0.0, 0.1667, 0.5113], ["C", 0.1667, 0.6667, 0.4968], ["C", 0.3333, 0.0, 0.4968], ["C", 0.1667, 0.1667, 0.4968], ["C", 0.3333, 0.5, 0.4968], ["C", 0.5, 0.8333, 0.4968], ["C", 0.5, 0.3333, 0.4968], ["C", 0.6667, 0.6667, 0.4968], ["C", 0.8333, 0.0, 0.4968], ["C", 0.6667, 0.1667, 0.4968], ["C", 0.8333, 0.5, 0.4968], ["C", 0.0, 0.8333, 0.4968], ["C", 0.0, 0.3333, 0.4968], ["Si", 0.1667, 0.6667, 0.4537], ["Si", 0.3333, 0.0, 0.4537], ["Si", 0.1667, 0.1667, 0.4537], ["Si", 0.3333, 0.5, 0.4537], ["Si", 0.5, 0.8333, 0.4537], ["Si", 0.5, 0.3333, 0.4537], ["Si", 0.6667, 0.6667, 0.4537], ["Si", 0.8333, 0.0, 0.4537], ["Si", 0.6667, 0.1667, 0.4537], ["Si", 0.8333, 0.5, 0.4537], ["Si", 0.0, 0.8333, 0.4537], ["Si", 0.0, 0.3333, 0.4537], ["C", 1.0, 0.5, 0.4394], ["C", 0.1667, 0.8333, 0.4394], ["C", 0.0, 0.0, 0.4394], ["C", 0.1667, 0.3333, 0.4394], ["C", 0.3333, 0.6667, 0.4394], ["C", 0.3333, 0.1667, 0.4394], ["C", 0.5, 0.5, 0.4394], ["C", 0.6667, 0.8333, 0.4394], ["C", 0.5, 1.0, 0.4394], ["C", 0.6667, 0.3333, 0.4394], ["C", 0.8333, 0.6667, 0.4394], ["C", 0.8333, 0.1667, 0.4394], ["Si", 1.0, 0.5, 0.3962], ["Si", 0.1667, 0.8333, 0.3962], ["Si", 0.0, 0.0, 0.3962], ["Si", 0.1667, 0.3333, 0.3962], ["Si", 0.3333, 0.6667, 0.3962], ["Si", 0.3333, 0.1667, 0.3962], ["Si", 0.5, 0.5, 0.3962], ["Si", 0.6667, 0.8333, 0.3962], ["Si", 0.5, 1.0, 0.3962], ["Si", 0.6667, 0.3333, 0.3962], ["Si", 0.8333, 0.6667, 0.3962], ["Si", 0.8333, 0.1667, 0.3962], ["C", 0.1667, 0.6667, 0.3817], ["C", 0.3333, 0.0, 0.3817], ["C", 0.1667, 0.1667, 0.3817], ["C", 0.3333, 0.5, 0.3817], ["C", 0.5, 0.8333, 0.3817], ["C", 0.5, 0.3333, 0.3817], ["C", 0.6667, 0.6667, 0.3817], ["C", 0.8333, 0.0, 0.3817], ["C", 0.6667, 0.1667, 0.3817], ["C", 0.8333, 0.5, 0.3817], ["C", 0.0, 0.8333, 0.3817], ["C", 0.0, 0.3333, 0.3817], ["H", 0.1667, 0.6667, 0.3573], ["H", 0.3333, 0.0, 0.3573], ["H", 0.1667, 0.1667, 0.3573], ["H", 0.3333, 0.5, 0.3573], ["H", 0.5, 0.8333, 0.3573], ["H", 0.5, 0.3333, 0.3573], ["H", 0.6667, 0.6667, 0.3573], ["H", 0.8333, 0.0, 0.3573], ["H", 0.6667, 0.1667, 0.3573], ["H", 0.8333, 0.5, 0.3573], ["H", 0.0, 0.8333, 0.3573], ["H", 0.0, 0.3333, 0.3573], ["Si", 0.9965, 0.4991, 0.0002], ["Si", 0.1638, 0.8331, 0.0014], ["Si", 0.9958, 0.9954, 0.9992], ["Si", 0.1625, 0.3309, 0.9998], ["Si", 0.3335, 0.6655, 0.0008], ["Si", 0.3309, 0.1695, 0.9994], ["Si", 0.4972, 0.5, 0.9989], ["Si", 0.6655, 0.8324, 0.0006], ["Si", 0.4956, 0.9989, 0.0001], ["Si", 0.6631, 0.3286, 0.9991], ["Si", 0.8329, 0.6608, 0.9977], ["Si", 0.8305, 0.1647, 0.001], ["C", 0.166, 0.6655, 0.0145], ["C", 0.3311, 0.0025, 0.0144], ["C", 0.1629, 0.1646, 0.0137], ["C", 0.3308, 0.4973, 0.0141], ["C", 0.4988, 0.8333, 0.0145], ["C", 0.4985, 0.3344, 0.0136], ["C", 0.666, 0.664, 0.013], ["C", 0.8316, 0.9979, 0.0145], ["C", 0.663, 0.1639, 0.0145], ["C", 0.829, 0.4959, 0.0141], ["C", 0.9951, 0.8292, 0.0141], ["C", 0.9988, 0.3331, 0.0144], ["Si", 0.1665, 0.6663, 0.0576], ["Si", 0.3331, 0.001, 0.0575], ["Si", 0.166, 0.1661, 0.0572], ["Si", 0.3329, 0.4993, 0.0575], ["Si", 0.5, 0.8337, 0.0577], ["Si", 0.5, 0.3339, 0.0571], ["Si", 0.6668, 0.6658, 0.0569], ["Si", 0.8331, 0.9995, 0.0576], ["Si", 0.6659, 0.1663, 0.0575], ["Si", 0.8323, 0.4994, 0.0572], ["Si", 0.9986, 0.8323, 0.0573], ["Si", 0.0001, 0.3335, 0.0575], ["C", 0.1667, 0.5, 0.0718], ["C", 0.3333, 0.8333, 0.0718], ["C", 0.1667, 1.0, 0.0718], ["C", 0.3333, 0.3333, 0.0718], ["C", 0.5, 0.6667, 0.0718], ["C", 0.5, 0.1667, 0.0718], ["C", 0.6667, 0.5, 0.0718], ["C", 0.8333, 0.8333, 0.0718], ["C", 0.6667, 1.0, 0.0718], ["C", 0.8333, 0.3333, 0.0718], ["C", 0.0, 0.6667, 0.0718], ["C", 0.0, 0.1667, 0.0718], ["Si", 0.1667, 0.5, 0.1151], ["Si", 0.3333, 0.8333, 0.1151], ["Si", 0.1667, 1.0, 0.1151], ["Si", 0.3333, 0.3333, 0.1151], ["Si", 0.5, 0.6667, 0.1151], ["Si", 0.5, 0.1667, 0.1151], ["Si", 0.6667, 0.5, 0.1151], ["Si", 0.8333, 0.8333, 0.1151], ["Si", 0.6667, 1.0, 0.1151], ["Si", 0.8333, 0.3333, 0.1151], ["Si", 0.0, 0.6667, 0.1151], ["Si", 0.0, 0.1667, 0.1151], ["C", 0.1667, 0.6667, 0.1295], ["C", 0.3333, 0.0, 0.1295], ["C", 0.1667, 0.1667, 0.1295], ["C", 0.3333, 0.5, 0.1295], ["C", 0.5, 0.8333, 0.1295], ["C", 0.5, 0.3333, 0.1295], ["C", 0.6667, 0.6667, 0.1295], ["C", 0.8333, 0.0, 0.1295], ["C", 0.6667, 0.1667, 0.1295], ["C", 0.8333, 0.5, 0.1295], ["C", 0.0, 0.8333, 0.1295], ["C", 0.0, 0.3333, 0.1295], ["Si", 0.1667, 0.6667, 0.1727], ["Si", 0.3333, 0.0, 0.1727], ["Si", 0.1667, 0.1667, 0.1727], ["Si", 0.3333, 0.5, 0.1727], ["Si", 0.5, 0.8333, 0.1727], ["Si", 0.5, 0.3333, 0.1727], ["Si", 0.6667, 0.6667, 0.1727], ["Si", 0.8333, 0.0, 0.1727], ["Si", 0.6667, 0.1667, 0.1727], ["Si", 0.8333, 0.5, 0.1727], ["Si", 0.0, 0.8333, 0.1727], ["Si", 0.0, 0.3333, 0.1727], ["C", 1.0, 0.5, 0.1869], ["C", 0.1667, 0.8333, 0.1869], ["C", 0.0, 0.0, 0.1869], ["C", 0.1667, 0.3333, 0.1869], ["C", 0.3333, 0.6667, 0.1869], ["C", 0.3333, 0.1667, 0.1869], ["C", 0.5, 0.5, 0.1869], ["C", 0.6667, 0.8333, 0.1869], ["C", 0.5, 1.0, 0.1869], ["C", 0.6667, 0.3333, 0.1869], ["C", 0.8333, 0.6667, 0.1869], ["C", 0.8333, 0.1667, 0.1869], ["Si", 1.0, 0.5, 0.2302], ["Si", 0.1667, 0.8333, 0.2302], ["Si", 0.0, 0.0, 0.2302], ["Si", 0.1667, 0.3333, 0.2302], ["Si", 0.3333, 0.6667, 0.2302], ["Si", 0.3333, 0.1667, 0.2302], ["Si", 0.5, 0.5, 0.2302], ["Si", 0.6667, 0.8333, 0.2302], ["Si", 0.5, 1.0, 0.2302], ["Si", 0.6667, 0.3333, 0.2302], ["Si", 0.8333, 0.6667, 0.2302], ["Si", 0.8333, 0.1667, 0.2302], ["C", 0.1667, 0.6667, 0.2446], ["C", 0.3333, 0.0, 0.2446], ["C", 0.1667, 0.1667, 0.2446], ["C", 0.3333, 0.5, 0.2446], ["C", 0.5, 0.8333, 0.2446], ["C", 0.5, 0.3333, 0.2446], ["C", 0.6667, 0.6667, 0.2446], ["C", 0.8333, 0.0, 0.2446], ["C", 0.6667, 0.1667, 0.2446], ["C", 0.8333, 0.5, 0.2446], ["C", 0.0, 0.8333, 0.2446], ["C", 0.0, 0.3333, 0.2446], ["H", 0.1667, 0.6667, 0.2691], ["H", 0.3333, 0.0, 0.2691], ["H", 0.1667, 0.1667, 0.2691], ["H", 0.3333, 0.5, 0.2691], ["H", 0.5, 0.8333, 0.2691], ["H", 0.5, 0.3333, 0.2691], ["H", 0.6667, 0.6667, 0.2691], ["H", 0.8333, 0.0, 0.2691], ["H", 0.6667, 0.1667, 0.2691], ["H", 0.8333, 0.5, 0.2691], ["H", 0.0, 0.8333, 0.2691], ["H", 0.0, 0.3333, 0.2691], ["Zr", 0.1072, 0.8085, 0.8746], ["O", 0.1664, 0.8326, 0.9645], ["Zr", 0.9596, 0.2312, 0.9279], ["O", 0.3329, 0.9579, 0.9103], ["O", 0.0161, 0.5114, 0.6632], ["O", 0.1982, 0.5, 0.8272], ["Nb", 0.1921, 0.5464, 0.6951], ["O", 0.7744, 0.7717, 0.712], ["O", 0.9017, 0.3648, 0.9114], ["O", 0.3351, 0.0336, 0.7319], ["O", 0.6, 0.1362, 0.8951], ["O", 0.2061, 0.7012, 0.7144], ["O", 0.6598, 0.8216, 0.9631], ["O", 0.9147, 0.7858, 0.7753], ["O", 0.4695, 0.8106, 0.9102], ["Zr", 0.1441, 0.3006, 0.8089], ["O", 0.4463, 0.8848, 0.7879], ["O", 0.855, 0.3706, 0.8481], ["O", 0.5968, 0.7101, 0.757], ["O", 0.4848, 0.0114, 0.6642], ["Zr", 0.5689, 0.7891, 0.7989], ["O", 0.4803, 0.5043, 0.9603], ["O", 0.5741, 0.3488, 0.844], ["O", 0.9897, 0.9877, 0.9622], ["O", 0.3116, 0.351, 0.7808], ["O", 0.0653, 0.1193, 0.8388], ["O", 0.3869, 0.5234, 0.9065], ["Nb", 0.5351, 0.6995, 0.9303], ["O", 0.1012, 0.6467, 0.9121], ["O", 0.8388, 0.6498, 0.96], ["Nb", 0.5125, 0.0787, 0.7957], ["O", 0.158, 0.2629, 0.9055], ["O", 0.8666, 0.0413, 0.9092], ["O", 0.6471, 0.8274, 0.6641], ["O", 0.6492, 0.3109, 0.9617], ["O", 0.1648, 0.8507, 0.6668], ["Zr", 0.5736, 0.7499, 0.7063], ["O", 0.193, 0.2711, 0.7183], ["O", 0.5716, 0.0948, 0.8362], ["O", 0.5051, 0.5086, 0.6642], ["O", 0.8676, 0.1732, 0.6643], ["O", 0.2607, 0.7454, 0.8649], ["O", 0.4582, 0.3368, 0.7241], ["O", 0.4035, 0.1723, 0.7893], ["O", 0.086, 0.9784, 0.8957], ["O", 0.2928, 0.0135, 0.8558], ["O", 0.1731, 0.3486, 0.665], ["O", 0.4781, 0.9967, 0.9625], ["Zr", 0.0011, 0.1435, 0.6947], ["O", 0.7177, 0.4397, 0.9036], ["O", 0.7697, 0.9168, 0.8079], ["Zr", 0.4898, 0.4007, 0.8081], ["O", 0.743, 0.3283, 0.7232], ["O", 0.3983, 0.2551, 0.906], ["Zr", 0.2766, 0.783, 0.9355], ["O", 0.6565, 0.4831, 0.7807], ["Zr", 0.9735, 0.822, 0.6945], ["Zr", 0.3601, 0.9182, 0.7009], ["O", 0.3483, 0.6719, 0.9632], ["Nb", 0.3688, 0.3607, 0.6924], ["O", 0.8516, 0.6549, 0.6625], ["Nb", 0.3209, 0.345, 0.9309], ["Zr", 0.755, 0.6485, 0.7529], ["Nb", 0.8965, 0.54, 0.9269], ["O", 0.896, 0.6189, 0.7191], ["Zr", 0.961, 0.9284, 0.8096], ["O", 0.3661, 0.55, 0.7093], ["O", 0.8635, 0.098, 0.7277], ["Zr", 0.9034, 0.8838, 0.9223], ["O", 0.8343, 0.1669, 0.9644], ["O", 0.6815, 0.1704, 0.7753], ["O", 0.3186, 0.3529, 0.8459], ["O", 0.989, 0.5019, 0.9633], ["O", 0.6974, 0.3582, 0.6637], ["O", 0.3191, 0.6731, 0.6625], ["Zr", 0.4476, 0.9385, 0.8694], ["O", 0.9218, 0.7102, 0.9034], ["O", 0.5053, 0.8045, 0.8455], ["Zr", 0.227, 0.1541, 0.8687], ["O", 0.9811, 0.983, 0.6631], ["Zr", 0.4989, 0.157, 0.9325], ["Zr", 0.3548, 0.5885, 0.8543], ["Zr", 0.2545, 0.1566, 0.7503], ["O", 0.0049, 0.4049, 0.7134], ["O", 0.0013, 0.3124, 0.7818], ["O", 0.6877, 0.7368, 0.9076], ["O", 0.3367, 0.2026, 0.665], ["O", 0.162, 0.3259, 0.9614], ["O", 0.3406, 0.1924, 0.9615], ["Nb", 0.6988, 0.3174, 0.8687], ["O", 0.5115, 0.8828, 0.7182], ["O", 0.5016, 0.5955, 0.8199], ["Nb", 0.8461, 0.4544, 0.6936], ["O", 0.9993, 0.8087, 0.839], ["Zr", 0.8621, 0.2556, 0.7495], ["O", 0.0982, 0.0899, 0.7814], ["O", 0.0721, 0.003, 0.7183]]}, "structure_after_r2scan": {"lattice_angstrom": [[9.228, 5.328, 0.0], [-9.228, 5.328, 0.0], [0.0, 0.0, 43.752]], "sites_fractional": [["Si", 0.0043, 0.5033, 0.6254], ["Si", 0.1674, 0.8382, 0.6281], ["Si", 0.9975, 0.997, 0.6257], ["Si", 0.169, 0.337, 0.6268], ["Si", 0.3341, 0.6711, 0.6253], ["Si", 0.3378, 0.1741, 0.6272], ["Si", 0.504, 0.5076, 0.6255], ["Si", 0.6659, 0.8353, 0.6267], ["Si", 0.5007, 0.004, 0.6271], ["Si", 0.6729, 0.3375, 0.6259], ["Si", 0.8361, 0.6692, 0.6243], ["Si", 0.8402, 0.1689, 0.6284], ["C", 0.1679, 0.6718, 0.6122], ["C", 0.3339, 0.0049, 0.6131], ["C", 0.1672, 0.1685, 0.6133], ["C", 0.3345, 0.503, 0.612], ["C", 0.5005, 0.8369, 0.6121], ["C", 0.5048, 0.3387, 0.6126], ["C", 0.669, 0.6707, 0.6115], ["C", 0.8335, 0.0013, 0.6124], ["C", 0.6711, 0.1688, 0.6134], ["C", 0.8373, 0.502, 0.6113], ["C", 0.0032, 0.836, 0.6113], ["C", 0.0032, 0.3361, 0.6122], ["Si", 0.1666, 0.6679, 0.5689], ["Si", 0.3328, 0.0007, 0.5694], ["Si", 0.1666, 0.1667, 0.5693], ["Si", 0.3331, 0.5003, 0.5688], ["Si", 0.5001, 0.834, 0.569], ["Si", 0.5009, 0.334, 0.569], ["Si", 0.6668, 0.6674, 0.5686], ["Si", 0.8329, 0.0001, 0.5692], ["Si", 0.6677, 0.1667, 0.5695], ["Si", 0.8341, 0.4999, 0.5685], ["Si", 0.0011, 0.834, 0.5686], ["Si", 0.0004, 0.3334, 0.569], ["C", 0.1667, 0.5, 0.5545], ["C", 0.3333, 0.8333, 0.5545], ["C", 0.1667, 1.0, 0.5545], ["C", 0.3333, 0.3333, 0.5545], ["C", 0.5, 0.6667, 0.5545], ["C", 0.5, 0.1667, 0.5545], ["C", 0.6667, 0.5, 0.5545], ["C", 0.8333, 0.8333, 0.5545], ["C", 0.6667, 1.0, 0.5545], ["C", 0.8333, 0.3333, 0.5545], ["C", 0.0, 0.6667, 0.5545], ["C", 0.0, 0.1667, 0.5545], ["Si", 0.1667, 0.5, 0.5113], ["Si", 0.3333, 0.8333, 0.5113], ["Si", 0.1667, 1.0, 0.5113], ["Si", 0.3333, 0.3333, 0.5113], ["Si", 0.5, 0.6667, 0.5113], ["Si", 0.5, 0.1667, 0.5113], ["Si", 0.6667, 0.5, 0.5113], ["Si", 0.8333, 0.8333, 0.5113], ["Si", 0.6667, 1.0, 0.5113], ["Si", 0.8333, 0.3333, 0.5113], ["Si", 0.0, 0.6667, 0.5113], ["Si", 0.0, 0.1667, 0.5113], ["C", 0.1667, 0.6667, 0.4968], ["C", 0.3333, 0.0, 0.4968], ["C", 0.1667, 0.1667, 0.4968], ["C", 0.3333, 0.5, 0.4968], ["C", 0.5, 0.8333, 0.4968], ["C", 0.5, 0.3333, 0.4968], ["C", 0.6667, 0.6667, 0.4968], ["C", 0.8333, 0.0, 0.4968], ["C", 0.6667, 0.1667, 0.4968], ["C", 0.8333, 0.5, 0.4968], ["C", 0.0, 0.8333, 0.4968], ["C", 0.0, 0.3333, 0.4968], ["Si", 0.1667, 0.6667, 0.4537], ["Si", 0.3333, 0.0, 0.4537], ["Si", 0.1667, 0.1667, 0.4537], ["Si", 0.3333, 0.5, 0.4537], ["Si", 0.5, 0.8333, 0.4537], ["Si", 0.5, 0.3333, 0.4537], ["Si", 0.6667, 0.6667, 0.4537], ["Si", 0.8333, 0.0, 0.4537], ["Si", 0.6667, 0.1667, 0.4537], ["Si", 0.8333, 0.5, 0.4537], ["Si", 0.0, 0.8333, 0.4537], ["Si", 0.0, 0.3333, 0.4537], ["C", 1.0, 0.5, 0.4394], ["C", 0.1667, 0.8333, 0.4394], ["C", 0.0, 0.0, 0.4394], ["C", 0.1667, 0.3333, 0.4394], ["C", 0.3333, 0.6667, 0.4394], ["C", 0.3333, 0.1667, 0.4394], ["C", 0.5, 0.5, 0.4394], ["C", 0.6667, 0.8333, 0.4394], ["C", 0.5, 1.0, 0.4394], ["C", 0.6667, 0.3333, 0.4394], ["C", 0.8333, 0.6667, 0.4394], ["C", 0.8333, 0.1667, 0.4394], ["Si", 1.0, 0.5, 0.3962], ["Si", 0.1667, 0.8333, 0.3962], ["Si", 0.0, 0.0, 0.3962], ["Si", 0.1667, 0.3333, 0.3962], ["Si", 0.3333, 0.6667, 0.3962], ["Si", 0.3333, 0.1667, 0.3962], ["Si", 0.5, 0.5, 0.3962], ["Si", 0.6667, 0.8333, 0.3962], ["Si", 0.5, 1.0, 0.3962], ["Si", 0.6667, 0.3333, 0.3962], ["Si", 0.8333, 0.6667, 0.3962], ["Si", 0.8333, 0.1667, 0.3962], ["C", 0.1667, 0.6667, 0.3817], ["C", 0.3333, 0.0, 0.3817], ["C", 0.1667, 0.1667, 0.3817], ["C", 0.3333, 0.5, 0.3817], ["C", 0.5, 0.8333, 0.3817], ["C", 0.5, 0.3333, 0.3817], ["C", 0.6667, 0.6667, 0.3817], ["C", 0.8333, 0.0, 0.3817], ["C", 0.6667, 0.1667, 0.3817], ["C", 0.8333, 0.5, 0.3817], ["C", 0.0, 0.8333, 0.3817], ["C", 0.0, 0.3333, 0.3817], ["H", 0.1667, 0.6667, 0.3573], ["H", 0.3333, 0.0, 0.3573], ["H", 0.1667, 0.1667, 0.3573], ["H", 0.3333, 0.5, 0.3573], ["H", 0.5, 0.8333, 0.3573], ["H", 0.5, 0.3333, 0.3573], ["H", 0.6667, 0.6667, 0.3573], ["H", 0.8333, 0.0, 0.3573], ["H", 0.6667, 0.1667, 0.3573], ["H", 0.8333, 0.5, 0.3573], ["H", 0.0, 0.8333, 0.3573], ["H", 0.0, 0.3333, 0.3573], ["Si", 0.9949, 0.4959, 0.0015], ["Si", 0.1621, 0.8315, 0.0014], ["Si", 0.9958, 0.9943, 0.9988], ["Si", 0.1639, 0.327, 0.9992], ["Si", 0.3325, 0.6625, 0.0011], ["Si", 0.3324, 0.1655, 0.9998], ["Si", 0.4962, 0.4959, 0.9995], ["Si", 0.6626, 0.8283, 0.0004], ["Si", 0.4967, 0.9969, 0.0], ["Si", 0.6643, 0.3279, 0.9991], ["Si", 0.832, 0.6645, 0.9991], ["Si", 0.8287, 0.1613, 0.0], ["C", 0.1649, 0.6636, 0.0144], ["C", 0.3314, 0.999, 0.0144], ["C", 0.1637, 0.1617, 0.0136], ["C", 0.3299, 0.4946, 0.014], ["C", 0.4978, 0.8311, 0.0146], ["C", 0.4992, 0.3319, 0.0137], ["C", 0.6634, 0.6619, 0.0137], ["C", 0.8303, 0.9953, 0.014], ["C", 0.6637, 0.1627, 0.0143], ["C", 0.8288, 0.4966, 0.0142], ["C", 0.9962, 0.8306, 0.0146], ["C", 0.9985, 0.3293, 0.0138], ["Si", 0.1664, 0.666, 0.0576], ["Si", 0.3331, 0.0003, 0.0575], ["Si", 0.1659, 0.1654, 0.0571], ["Si", 0.3325, 0.4987, 0.0574], ["Si", 0.4999, 0.8334, 0.0576], ["Si", 0.5002, 0.3334, 0.0572], ["Si", 0.666, 0.6654, 0.0572], ["Si", 0.8327, 0.9989, 0.0572], ["Si", 0.6661, 0.1659, 0.0574], ["Si", 0.8319, 0.4993, 0.0573], ["Si", 0.9991, 0.8331, 0.0575], ["Si", 0.0, 0.3324, 0.0573], ["C", 0.1667, 0.5, 0.0718], ["C", 0.3333, 0.8333, 0.0718], ["C", 0.1667, 1.0, 0.0718], ["C", 0.3333, 0.3333, 0.0718], ["C", 0.5, 0.6667, 0.0718], ["C", 0.5, 0.1667, 0.0718], ["C", 0.6667, 0.5, 0.0718], ["C", 0.8333, 0.8333, 0.0718], ["C", 0.6667, 1.0, 0.0718], ["C", 0.8333, 0.3333, 0.0718], ["C", 0.0, 0.6667, 0.0718], ["C", 0.0, 0.1667, 0.0718], ["Si", 0.1667, 0.5, 0.1151], ["Si", 0.3333, 0.8333, 0.1151], ["Si", 0.1667, 1.0, 0.1151], ["Si", 0.3333, 0.3333, 0.1151], ["Si", 0.5, 0.6667, 0.1151], ["Si", 0.5, 0.1667, 0.1151], ["Si", 0.6667, 0.5, 0.1151], ["Si", 0.8333, 0.8333, 0.1151], ["Si", 0.6667, 1.0, 0.1151], ["Si", 0.8333, 0.3333, 0.1151], ["Si", 0.0, 0.6667, 0.1151], ["Si", 0.0, 0.1667, 0.1151], ["C", 0.1667, 0.6667, 0.1295], ["C", 0.3333, 0.0, 0.1295], ["C", 0.1667, 0.1667, 0.1295], ["C", 0.3333, 0.5, 0.1295], ["C", 0.5, 0.8333, 0.1295], ["C", 0.5, 0.3333, 0.1295], ["C", 0.6667, 0.6667, 0.1295], ["C", 0.8333, 0.0, 0.1295], ["C", 0.6667, 0.1667, 0.1295], ["C", 0.8333, 0.5, 0.1295], ["C", 0.0, 0.8333, 0.1295], ["C", 0.0, 0.3333, 0.1295], ["Si", 0.1667, 0.6667, 0.1727], ["Si", 0.3333, 0.0, 0.1727], ["Si", 0.1667, 0.1667, 0.1727], ["Si", 0.3333, 0.5, 0.1727], ["Si", 0.5, 0.8333, 0.1727], ["Si", 0.5, 0.3333, 0.1727], ["Si", 0.6667, 0.6667, 0.1727], ["Si", 0.8333, 0.0, 0.1727], ["Si", 0.6667, 0.1667, 0.1727], ["Si", 0.8333, 0.5, 0.1727], ["Si", 0.0, 0.8333, 0.1727], ["Si", 0.0, 0.3333, 0.1727], ["C", 1.0, 0.5, 0.1869], ["C", 0.1667, 0.8333, 0.1869], ["C", 0.0, 0.0, 0.1869], ["C", 0.1667, 0.3333, 0.1869], ["C", 0.3333, 0.6667, 0.1869], ["C", 0.3333, 0.1667, 0.1869], ["C", 0.5, 0.5, 0.1869], ["C", 0.6667, 0.8333, 0.1869], ["C", 0.5, 1.0, 0.1869], ["C", 0.6667, 0.3333, 0.1869], ["C", 0.8333, 0.6667, 0.1869], ["C", 0.8333, 0.1667, 0.1869], ["Si", 1.0, 0.5, 0.2302], ["Si", 0.1667, 0.8333, 0.2302], ["Si", 0.0, 0.0, 0.2302], ["Si", 0.1667, 0.3333, 0.2302], ["Si", 0.3333, 0.6667, 0.2302], ["Si", 0.3333, 0.1667, 0.2302], ["Si", 0.5, 0.5, 0.2302], ["Si", 0.6667, 0.8333, 0.2302], ["Si", 0.5, 1.0, 0.2302], ["Si", 0.6667, 0.3333, 0.2302], ["Si", 0.8333, 0.6667, 0.2302], ["Si", 0.8333, 0.1667, 0.2302], ["C", 0.1667, 0.6667, 0.2446], ["C", 0.3333, 0.0, 0.2446], ["C", 0.1667, 0.1667, 0.2446], ["C", 0.3333, 0.5, 0.2446], ["C", 0.5, 0.8333, 0.2446], ["C", 0.5, 0.3333, 0.2446], ["C", 0.6667, 0.6667, 0.2446], ["C", 0.8333, 0.0, 0.2446], ["C", 0.6667, 0.1667, 0.2446], ["C", 0.8333, 0.5, 0.2446], ["C", 0.0, 0.8333, 0.2446], ["C", 0.0, 0.3333, 0.2446], ["H", 0.1667, 0.6667, 0.2691], ["H", 0.3333, 0.0, 0.2691], ["H", 0.1667, 0.1667, 0.2691], ["H", 0.3333, 0.5, 0.2691], ["H", 0.5, 0.8333, 0.2691], ["H", 0.5, 0.3333, 0.2691], ["H", 0.6667, 0.6667, 0.2691], ["H", 0.8333, 0.0, 0.2691], ["H", 0.6667, 0.1667, 0.2691], ["H", 0.8333, 0.5, 0.2691], ["H", 0.0, 0.8333, 0.2691], ["H", 0.0, 0.3333, 0.2691], ["Zr", 0.0757, 0.7307, 0.8724], ["O", 0.1615, 0.8311, 0.9644], ["Zr", 0.9629, 0.1531, 0.9314], ["O", 0.3507, 0.9574, 0.9098], ["O", 0.0138, 0.5005, 0.6638], ["O", 0.183, 0.4069, 0.8397], ["Nb", 0.1876, 0.5352, 0.6948], ["O", 0.766, 0.7495, 0.7124], ["O", 0.9645, 0.3347, 0.9118], ["O", 0.3371, 0.0217, 0.7285], ["O", 0.606, 0.0797, 0.8923], ["O", 0.1917, 0.6852, 0.7143], ["O", 0.6476, 0.8079, 0.9628], ["O", 0.8878, 0.7251, 0.772], ["O", 0.4522, 0.7728, 0.9083], ["Zr", 0.1316, 0.2285, 0.814], ["O", 0.4401, 0.8441, 0.7871], ["O", 0.8665, 0.3161, 0.8481], ["O", 0.5762, 0.6652, 0.7568], ["O", 0.4879, 0.0057, 0.6639], ["Zr", 0.5493, 0.7325, 0.7994], ["O", 0.4777, 0.4915, 0.9607], ["O", 0.6083, 0.3384, 0.8407], ["O", 0.9872, 0.991, 0.961], ["O", 0.2928, 0.2943, 0.7814], ["O", 0.0427, 0.0421, 0.8425], ["O", 0.3738, 0.4905, 0.9065], ["Nb", 0.5235, 0.6741, 0.9321], ["O", 0.1167, 0.6291, 0.9147], ["O", 0.8384, 0.6732, 0.9621], ["Nb", 0.5098, 0.0378, 0.7938], ["O", 0.1602, 0.1968, 0.9078], ["O", 0.8598, 0.9742, 0.9097], ["O", 0.6529, 0.8275, 0.6635], ["O", 0.6593, 0.3117, 0.9618], ["O", 0.164, 0.8419, 0.6663], ["Zr", 0.5685, 0.725, 0.7027], ["O", 0.218, 0.2478, 0.7184], ["O", 0.56, 0.0624, 0.8357], ["O", 0.5, 0.518, 0.6633], ["O", 0.8685, 0.1769, 0.6654], ["O", 0.2422, 0.6859, 0.864], ["O", 0.5377, 0.4131, 0.7173], ["O", 0.4005, 0.1266, 0.7864], ["O", 0.0673, 0.8919, 0.8974], ["O", 0.266, 0.9395, 0.8546], ["O", 0.1759, 0.3419, 0.6654], ["O", 0.4839, 0.9915, 0.9622], ["Zr", 0.0122, 0.1393, 0.6945], ["O", 0.7192, 0.3397, 0.9045], ["O", 0.7503, 0.8512, 0.8093], ["Zr", 0.4773, 0.3569, 0.8092], ["O", 0.7394, 0.2797, 0.7242], ["O", 0.4215, 0.2432, 0.9062], ["Zr", 0.2836, 0.7901, 0.9373], ["O", 0.6338, 0.4308, 0.7787], ["Zr", 0.9616, 0.7959, 0.6954], ["Zr", 0.3575, 0.8994, 0.6984], ["O", 0.3454, 0.6663, 0.9634], ["Nb", 0.386, 0.3605, 0.6928], ["O", 0.8473, 0.6705, 0.6607], ["Nb", 0.3271, 0.3151, 0.9313], ["Zr", 0.7171, 0.5885, 0.7493], ["Nb", 0.9155, 0.47, 0.9241], ["O", 0.8752, 0.574, 0.7153], ["Zr", 0.9359, 0.8516, 0.8086], ["O", 0.3534, 0.5306, 0.7096], ["O", 0.8739, 0.0811, 0.7277], ["Zr", 0.8887, 0.8103, 0.9251], ["O", 0.8284, 0.1551, 0.963], ["O", 0.6868, 0.1306, 0.7765], ["O", 0.3116, 0.2438, 0.8418], ["O", 0.9802, 0.4907, 0.9645], ["O", 0.6953, 0.3503, 0.6636], ["O", 0.3212, 0.6697, 0.6631], ["Zr", 0.4348, 0.9012, 0.8689], ["O", 0.892, 0.6188, 0.9013], ["O", 0.4915, 0.7695, 0.8449], ["Zr", 0.2064, 0.0814, 0.8713], ["O", 0.9883, 0.9824, 0.6636], ["Zr", 0.5359, 0.156, 0.9288], ["Zr", 0.34, 0.5622, 0.8606], ["Zr", 0.2327, 0.1087, 0.752], ["O", 0.0129, 0.376, 0.7144], ["O", 0.0053, 0.2629, 0.7852], ["O", 0.6716, 0.688, 0.9102], ["O", 0.3524, 0.2058, 0.6648], ["O", 0.1674, 0.3106, 0.961], ["O", 0.3464, 0.1833, 0.9619], ["Nb", 0.6961, 0.2556, 0.8627], ["O", 0.5008, 0.8522, 0.7164], ["O", 0.4713, 0.5405, 0.8226], ["Nb", 0.8367, 0.4045, 0.6944], ["O", 0.9662, 0.723, 0.8366], ["Zr", 0.8727, 0.2287, 0.7526], ["O", 0.086, 0.0244, 0.7845], ["O", 0.0618, 0.9814, 0.719]]}, "definitions": "The barrier for holes is the channel's valence edge less the insulator's, and that for electrons is the insulator's conduction edge less the channel's. By our own rule, the glass's valence edge passes over one filled level for every 20 anions, which in oxides usually puts it 0.2 to 0.7 eV under the highest, and with nitrogen can put it further. Its conduction edge passes over up to as many empty levels that are spread over fewer than ten atoms.", "run_times": ["r²SCAN and HSE06 on the channel's crystal (8 atoms): 8 s on 16 vCPUs (Intel Xeon).", "melt, quench and vibrations of the glass with PET-MAD, 6 runs (104 atoms): 1,535 to 2,185 s each on 4 vCPUs (AMD EPYC).", "r²SCAN relaxation of the glass in the DFT code, 6 runs (104 atoms): 171 to 678 s each on 16 vCPUs (AMD EPYC, Intel Xeon).", "levels of the glass in the DFT code, once with HSE06 and twice with dielectric-dependent PBE0, 6 runs (104 atoms): 225 to 460 s each on 16 vCPUs (AMD EPYC, Intel Xeon).", "melt and quench of the insulator on the channel with PET-MAD, 10 runs (265 atoms): 949 to 1,619 s each on 16 vCPUs (AMD EPYC).", "r²SCAN relaxation of the stack in the DFT code, 10 runs (361 atoms): 207 to 441 s each on 16 vCPUs (AMD EPYC, Intel Xeon)."]}